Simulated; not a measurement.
{"formula": "V4Co2N", "space_group": "Fd-3m", "property": "magnetic moments under pressure", "method": {"name": "r²SCAN, from cells of slightly less and more volume with the shape and atoms relaxed, at 0 K", "program": "dft", "known_error": "In our tests of r²SCAN on three strongly magnetic metals, the net moment's fall with pressure was within 12% of the measured one in two of them, but three times too small in YFe₂, and in 29 crystals whose d ln m/d ln V was 1 or more, another meta-GGA found no magnetic order in half, and typically differed by a factor of two in the rest."}, "notes": ["The remaining notes are on the crystal's structure and ground state.", "r²SCAN can give a metal moments that are too large, or that the real one lacks, and can choose the wrong order."], "structure": {"origin_choice": 2, "cell": {"a": 10.775}, "sites": [["V", "16c", 0, 0, 0], ["V", "48f", 0.4396, 0.125, 0.125], ["Co", "32e", 0.2083, 0.2083, 0.2083], ["N", "16d", 0.5, 0.5, 0.5]], "relaxed_in": "r²SCAN", "starting_structure": "a calculated one from the Materials Project"}, "values": {"log_moment_slope_with_log_volume": 2.37, "hydrostatic_bulk_modulus_GPa": 239}, "ground_state": {"method": "r²SCAN", "program": "dft", "energy_above_hull_meV_per_atom": 3, "magnetic_order": "ferromagnetic"}, "notes_on_the_results": {"notes": ["With 2% less and more volume (steps of 0.02 in ln V), and the shape and atoms relaxed, in the same magnetic order, the pressure changes by +4.99 and −4.55 GPa, which is a bulk modulus of 239 GPa.", "The integral of the spin density's size, which is 0.65 μB per atom, changes by −4.49% when squeezed and by +4.99% when stretched, so d ln m/d ln V is 2.37. The net moment changes by −0.072 and +0.084 μB per formula unit."]}, "run_times": {"this_property": ["r²SCAN relaxation in a fixed cell, 3 runs (28 atoms, 7×7×7 k-mesh, spin-polarised): from 60 s (4 steps) to 64 s (3 steps) on 16 vCPUs (AMD EPYC), summing to 3.1 min."]}}